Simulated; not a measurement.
{"formula": "K2TlUS4", "space_group": "P2/m", "property": "magnetic ordering temperature, exchange couplings and magnons", "method": {"name": "r²SCAN+rVV10 fit to collinear orders' energies, with a classical Monte Carlo", "program": "The DFT code and UppASD 6.0.2", "known_error": "Our tests had too few crystals with such spins to give its error."}, "notes": ["The couplings are from the energies of collinear orders, with the relaxed crystal held. 14 runs were made, in cells of up to 32 atoms. The k-meshes have 20 to 48 points.", "The Curie–Weiss temperature is much rougher than an ordering temperature, and can have the wrong sign where couplings compete.", "With the same couplings, quantum spins S would have mean-field and Curie–Weiss temperatures (S + 1)/S times as large as these classical ones.", "The remaining notes are on the crystal's structure and ground state.", "A partly filled 5f shell has several states in r²SCAN, and a calculation can end in one that is up to 0.1 eV per atom above the lowest, with another gap and another ranking of the magnetic orders.", "The ground state's moments on uranium are the spins alone, without the orbital moments that spin–orbit coupling brings. The real moments on uranium, and their order, may be quite different, or they may vanish.", "r²SCAN puts the filled 5f levels of uranium too high and the empty ones too low, so the real gap may be much wider than r²SCAN's.", "With spin–orbit coupling a gap in r²SCAN+rVV10 is usually too narrow, so it needn't be nearer the real one than the gap without.", "r²SCAN+rVV10 can choose the wrong magnetic order, or give one to a crystal that really has none."], "caution": "Some of these results are doubtful; see the notes after them.", "values": {"neel_temperature_K": null}, "structure": {"cell": {"a": 7.44, "b": 4.142, "c": 7.662, "beta": 108.72}, "sites": [["K", "1a", 0, 0, 0], ["K", "1f", 0, 0.5, 0.5], ["Tl", "1e", 0.5, 0.5, 0], ["U", "1g", 0.5, 0, 0.5], ["S", "2m", 0.2952, 0, 0.7065], ["S", "2n", 0.2971, 0.5, 0.2973]], "relaxed_in": "r²SCAN+rVV10", "starting_structure": "a calculated one from the Alexandria database"}, "ground_state": {"method": "r²SCAN+rVV10", "program": "dft", "energy_above_hull_meV_per_atom": 26, "magnetic_order": "antiferromagnetic"}, "notes_on_the_results": {"notes": ["Those differ slightly, which adds to the error of any difference between the runs, and can by itself fail a check.", "Because of the f moments of U, none of the figures below is given as a value.", "They are fitted to E = −Σ J e·e over pairs of unit vectors, so a positive J favours parallel spins. There are 4 couplings, out to 8.3 Å, which take in those of longer bonds. Of the couplings, 1 is too small to tell from none, and taken as none. The fit misses the energies by 0.16 meV per spin, where those energies span 6.4 meV per spin. So large a misfit could hide weak couplings that matter, so the results are rough. The spins are U 1.0 μB, by the orders' net moments. Spin–orbit coupling is left out, and the functional describes the f moments of U badly, so what follows may be far from the truth.", "The chief couplings in meV, each with the first atom's number of such neighbours and how their spins lie: U–U −2.75 (2 at 4.14 Å, opposed), −0.38 (2 at 7.66 Å, opposed), −0.46 (2 at 8.28 Å, parallel).", "All of one atom's couplings add up to: U +5.33 meV. In such a sum each counts as positive where it favours this order. In the model, parallel spins lie 6.3 meV per spin above this order, with the structure held.", "In the model this order is stable against every small turn, so no spiral, canting or other order lies lower.", "In a classical Monte Carlo (UppASD) it orders at 5.1 K, against 21 K in mean field. In one direction its order has next to no stiffness, since its layers or chains are hardly coupled or since couplings cancel, and a lone layer or chain of such spins never quite orders. So the Monte Carlo's figure is only an estimate: the temperature at which the order spreads across the finite sample that was simulated, or across one of its layers. Whether and where the real crystal orders would depend on its anisotropy and on quantum fluctuations, which are left out. The Curie–Weiss temperature is −28 K for these classical spins.", "Magnons, by UppASD's linear spin-wave theory without anisotropy: their band is 8.9 meV wide, and long waves travel at 5.1 km/s in the fastest direction. The long waves' speed in the slowest direction couldn't be settled."]}, "run_times": {"this_property": ["r²SCAN+rVV10 single point, 5 runs (spin-polarised): from 12 s (16 atoms, 48 k-points) to 32 s (32 atoms, 20 k-points) on 16 vCPUs, summing to 86 s.", "r²SCAN+rVV10 single point, 9 runs (spin-polarised): from 34 s (16 atoms, 48 k-points) to 3.5 min (32 atoms, 24 k-points) on 16 vCPUs (Intel Xeon), summing to 12 min.", "UppASD, classical Heisenberg Monte Carlo temperature scan with the model's ground state and spin waves (2 spins and 6 couplings per cell, supercells of some thousands of spins): 28 s on 16 vCPUs (AMD EPYC).", "Together these used 3.7 vCPU-hours."]}}